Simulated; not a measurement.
{"material": "amorphous Zn₀.₉Si₀.₁O₁.₁ on GaN", "family": "amorphous insulators on GaN and silicon carbide", "design": {"channel": "GaN", "host": "Zn", "guest": "Si", "share": 0.1, "nitrogen": 0}, "what": "one periodic stack of amorphous Zn₀.₉Si₀.₁O₁.₁ and GaN(0001), with two interfaces", "formula": "Ga120Zn62H18N120O85Si7", "method": "Quenched from the melt with the learned potential PET-MAD, and partly relaxed in r²SCAN with the channel's inner planes held. The barriers use this stack's line-up, HSE06 edges for the channel, and dielectric-dependent PBE0 edges for the vibrating glass. The channel is two mirrored halves, whose backs are capped with hydrogen and face each other across a gap.", "check_against_measurements": {"summary": "Barriers for holes were compared with 18 photoemission values from three groups, mostly of simple oxides on GaN. A change of insulator within one group's values was 0.63 eV off, against 1.03 eV for predicting no change, but among the metal oxides alone it was hardly better than predicting no change. Barriers for electrons failed the same check (1.6 eV off, no better than no change), and oxynitrides, the interface's own dipole and the other properties are unchecked.", "properties": {"barrier for holes": {"bar": "missed, with an error in a change of 0.63 eV, where 0.5 was allowed and predicting no change gives 1.03", "least_change_taken_as_resolved": "0.65 eV"}}, "failed": {"barrier for electrons": "an error in a change of 1.63 eV, against a bar of 0.50 and 1.60 for predicting no change"}}, "known_limit": "Against 12 measured cases on GaN and SiC, ten of this method's conduction edges were within about 0.8 eV, as often high as low. MgO's was about 3 eV too low, and that of an oxide of Al and Ti 1.5 eV too high. So a change in the barrier for electrons between insulators was no better than predicting none.", "caveats": ["By our own rule, a cell is partly crystallised if its cations' strongest Bragg peak is over half a perfect crystal's. Glassy ones have 0.15 to 0.4 of it, and some lie between.", "The hybrid's gaps of these glasses can miss those of real films by about 2 eV either way. Silica's is 9.9 eV against a measured 8.9 (Afanas'ev and Stesmans, 2000), and MgO's barriers on GaN are 2.3 eV for holes and 0.1 for electrons, against a measured 1.2 and 2.8 (Supardan and colleagues, 2019)."], "against_photoemission": "This very pair wasn't compared. In the check's ZnO on GaN, the barrier for holes is 0.71 eV below one group's measured value. This design may miss by another amount.", "quench_ps": 14.4, "partly_crystallised": false, "strongest_bragg_peak_of_the_cations": 0.238, "barriers_ev": {"electrons": 0.035, "holes": 0.558}, "r2scan_gap_at_one_k_point_ev": 1.833, "largest_force_left_ev_angstrom": 0.106, "structure_from_learned_potential": {"lattice_angstrom": [[9.567, 5.524, 0.0], [-9.567, 5.524, 0.0], [0.0, 0.0, 48.848]], "sites_fractional": [["Ga", 0.0041, 0.5048, 0.5732], ["Ga", 0.1695, 0.8359, 0.5719], ["Ga", 0.0064, 0.0086, 0.5724], ["Ga", 0.1723, 0.3373, 0.5742], ["Ga", 0.3403, 0.6714, 0.5739], ["Ga", 0.3362, 0.1691, 0.5736], ["Ga", 0.5044, 0.5026, 0.5744], ["Ga", 0.6706, 0.8378, 0.5745], ["Ga", 0.5023, 0.0019, 0.5741], ["Ga", 0.6698, 0.3347, 0.5749], ["Ga", 0.8406, 0.6706, 0.5723], ["Ga", 0.8329, 0.1669, 0.5753], ["N", 0.1716, 0.6688, 0.5605], ["N", 0.3359, 0.0019, 0.5607], ["N", 0.1726, 0.1735, 0.5601], ["N", 0.3385, 0.5026, 0.561], ["N", 0.5056, 0.837, 0.5609], ["N", 0.5052, 0.3369, 0.5614], ["N", 0.6718, 0.6703, 0.562], ["N", 0.8345, 0.0036, 0.5609], ["N", 0.6696, 0.1695, 0.5614], ["N", 0.8368, 0.5023, 0.5608], ["N", 0.0034, 0.8384, 0.5602], ["N", 0.0016, 0.3352, 0.5626], ["Ga", 0.1676, 0.6667, 0.5208], ["Ga", 0.3341, 0.0006, 0.5209], ["Ga", 0.1678, 0.1679, 0.5207], ["Ga", 0.334, 0.5001, 0.5212], ["Ga", 0.5008, 0.8339, 0.5212], ["Ga", 0.5009, 0.3339, 0.5214], ["Ga", 0.6669, 0.6672, 0.5213], ["Ga", 0.8329, 0.0005, 0.5212], ["Ga", 0.6672, 0.1671, 0.5215], ["Ga", 0.8333, 0.4996, 0.5209], ["Ga", 0.0004, 0.8342, 0.5205], ["Ga", 0.0, 0.333, 0.5216], ["N", 0.0, 0.5, 0.5081], ["N", 0.1667, 0.8333, 0.5081], ["N", 0.0, 0.0, 0.5081], ["N", 0.1667, 0.3333, 0.5081], ["N", 0.3333, 0.6667, 0.5081], ["N", 0.3333, 0.1667, 0.5081], ["N", 0.5, 0.5, 0.5081], ["N", 0.6667, 0.8333, 0.5081], ["N", 0.5, 0.0, 0.5081], ["N", 0.6667, 0.3333, 0.5081], ["N", 0.8333, 0.6667, 0.5081], ["N", 0.8333, 0.1667, 0.5081], ["Ga", 0.0, 0.5, 0.468], ["Ga", 0.1667, 0.8333, 0.468], ["Ga", 0.0, 0.0, 0.468], ["Ga", 0.1667, 0.3333, 0.468], ["Ga", 0.3333, 0.6667, 0.468], ["Ga", 0.3333, 0.1667, 0.468], ["Ga", 0.5, 0.5, 0.468], ["Ga", 0.6667, 0.8333, 0.468], ["Ga", 0.5, 0.0, 0.468], ["Ga", 0.6667, 0.3333, 0.468], ["Ga", 0.8333, 0.6667, 0.468], ["Ga", 0.8333, 0.1667, 0.468], ["N", 0.1667, 0.6667, 0.4549], ["N", 0.3333, 1.0, 0.4549], ["N", 0.1667, 0.1667, 0.4549], ["N", 0.3333, 0.5, 0.4549], ["N", 0.5, 0.8333, 0.4549], ["N", 0.5, 0.3333, 0.4549], ["N", 0.6667, 0.6667, 0.4549], ["N", 0.8333, 1.0, 0.4549], ["N", 0.6667, 0.1667, 0.4549], ["N", 0.8333, 0.5, 0.4549], ["N", 0.0, 0.8333, 0.4549], ["N", 1.0, 0.3333, 0.4549], ["Ga", 0.1667, 0.6667, 0.4149], ["Ga", 0.3333, 1.0, 0.4149], ["Ga", 0.1667, 0.1667, 0.4149], ["Ga", 0.3333, 0.5, 0.4149], ["Ga", 0.5, 0.8333, 0.4149], ["Ga", 0.5, 0.3333, 0.4149], ["Ga", 0.6667, 0.6667, 0.4149], ["Ga", 0.8333, 1.0, 0.4149], ["Ga", 0.6667, 0.1667, 0.4149], ["Ga", 0.8333, 0.5, 0.4149], ["Ga", 0.0, 0.8333, 0.4149], ["Ga", 1.0, 0.3333, 0.4149], ["N", 0.0, 0.5, 0.4018], ["N", 0.1667, 0.8333, 0.4018], ["N", 0.0, 0.0, 0.4018], ["N", 0.1667, 0.3333, 0.4018], ["N", 0.3333, 0.6667, 0.4018], ["N", 0.3333, 0.1667, 0.4018], ["N", 0.5, 0.5, 0.4018], ["N", 0.6667, 0.8333, 0.4018], ["N", 0.5, 0.0, 0.4018], ["N", 0.6667, 0.3333, 0.4018], ["N", 0.8333, 0.6667, 0.4018], ["N", 0.8333, 0.1667, 0.4018], ["Ga", 0.0, 0.5, 0.3617], ["Ga", 0.1667, 0.8333, 0.3617], ["Ga", 0.0, 0.0, 0.3617], ["Ga", 0.1667, 0.3333, 0.3617], ["Ga", 0.3333, 0.6667, 0.3617], ["Ga", 0.3333, 0.1667, 0.3617], ["Ga", 0.5, 0.5, 0.3617], ["Ga", 0.6667, 0.8333, 0.3617], ["Ga", 0.5, 0.0, 0.3617], ["Ga", 0.6667, 0.3333, 0.3617], ["Ga", 0.8333, 0.6667, 0.3617], ["Ga", 0.8333, 0.1667, 0.3617], ["N", 0.1667, 0.6667, 0.3486], ["N", 0.3333, 1.0, 0.3486], ["N", 0.1667, 0.1667, 0.3486], ["N", 0.3333, 0.5, 0.3486], ["N", 0.5, 0.8333, 0.3486], ["N", 0.5, 0.3333, 0.3486], ["N", 0.6667, 0.6667, 0.3486], ["N", 0.8333, 1.0, 0.3486], ["N", 0.6667, 0.1667, 0.3486], ["N", 0.8333, 0.5, 0.3486], ["N", 0.0, 0.8333, 0.3486], ["N", 1.0, 0.3333, 0.3486], ["H", 0.3333, 1.0, 0.3277], ["H", 0.1667, 0.1667, 0.3277], ["H", 0.3333, 0.5, 0.3277], ["H", 0.5, 0.8333, 0.3277], ["H", 0.6667, 0.6667, 0.3277], ["H", 0.6667, 0.1667, 0.3277], ["H", 0.8333, 0.5, 0.3277], ["H", 0.0, 0.8333, 0.3277], ["H", 1.0, 0.3333, 0.3277], ["Ga", 0.0025, 0.5021, 0.9986], ["Ga", 0.1697, 0.8332, 0.9999], ["Ga", 0.9994, 0.9962, 0.9997], ["Ga", 0.1668, 0.3348, 0.0009], ["Ga", 0.3334, 0.6625, 0.0014], ["Ga", 0.3333, 0.1671, 0.9996], ["Ga", 0.5011, 0.4998, 0.0014], ["Ga", 0.6635, 0.8304, 0.9996], ["Ga", 0.5005, 0.9995, 0.9996], ["Ga", 0.6668, 0.3307, 0.001], ["Ga", 0.8323, 0.6649, 0.9999], ["Ga", 0.8348, 0.1657, 0.9992], ["N", 0.1691, 0.6669, 0.013], ["N", 0.334, 0.0018, 0.013], ["N", 0.165, 0.1654, 0.0123], ["N", 0.3338, 0.4978, 0.0144], ["N", 0.4978, 0.8313, 0.0132], ["N", 0.4996, 0.332, 0.0132], ["N", 0.6664, 0.6659, 0.0132], ["N", 0.8337, 0.9974, 0.0126], ["N", 0.6677, 0.1644, 0.0131], ["N", 0.834, 0.4987, 0.0131], ["N", 0.0014, 0.832, 0.0128], ["N", 0.0006, 0.3344, 0.0126], ["Ga", 0.1667, 0.6666, 0.053], ["Ga", 0.3336, 0.0002, 0.0529], ["Ga", 0.1665, 0.1663, 0.0529], ["Ga", 0.3334, 0.4998, 0.0538], ["Ga", 0.5, 0.8334, 0.0531], ["Ga", 0.4999, 0.3329, 0.0532], ["Ga", 0.6671, 0.667, 0.0531], ["Ga", 0.8335, 0.9998, 0.0527], ["Ga", 0.667, 0.1661, 0.053], ["Ga", 0.8339, 0.5, 0.0529], ["Ga", 0.0003, 0.8332, 0.0529], ["Ga", 0.9997, 0.3337, 0.0528], ["N", 0.0, 0.5, 0.0663], ["N", 0.1667, 0.8333, 0.0663], ["N", 0.0, 0.0, 0.0663], ["N", 0.1667, 0.3333, 0.0663], ["N", 0.3333, 0.6667, 0.0663], ["N", 0.3333, 0.1667, 0.0663], ["N", 0.5, 0.5, 0.0663], ["N", 0.6667, 0.8333, 0.0663], ["N", 0.5, 0.0, 0.0663], ["N", 0.6667, 0.3333, 0.0663], ["N", 0.8333, 0.6667, 0.0663], ["N", 0.8333, 0.1667, 0.0663], ["Ga", 0.0, 0.5, 0.1063], ["Ga", 0.1667, 0.8333, 0.1063], ["Ga", 0.0, 0.0, 0.1063], ["Ga", 0.1667, 0.3333, 0.1063], ["Ga", 0.3333, 0.6667, 0.1063], ["Ga", 0.3333, 0.1667, 0.1063], ["Ga", 0.5, 0.5, 0.1063], ["Ga", 0.6667, 0.8333, 0.1063], ["Ga", 0.5, 0.0, 0.1063], ["Ga", 0.6667, 0.3333, 0.1063], ["Ga", 0.8333, 0.6667, 0.1063], ["Ga", 0.8333, 0.1667, 0.1063], ["N", 0.1667, 0.6667, 0.1194], ["N", 0.3333, 1.0, 0.1194], ["N", 0.1667, 0.1667, 0.1194], ["N", 0.3333, 0.5, 0.1194], ["N", 0.5, 0.8333, 0.1194], ["N", 0.5, 0.3333, 0.1194], ["N", 0.6667, 0.6667, 0.1194], ["N", 0.8333, 1.0, 0.1194], ["N", 0.6667, 0.1667, 0.1194], ["N", 0.8333, 0.5, 0.1194], ["N", 0.0, 0.8333, 0.1194], ["N", 1.0, 0.3333, 0.1194], ["Ga", 0.1667, 0.6667, 0.1595], ["Ga", 0.3333, 1.0, 0.1595], ["Ga", 0.1667, 0.1667, 0.1595], ["Ga", 0.3333, 0.5, 0.1595], ["Ga", 0.5, 0.8333, 0.1595], ["Ga", 0.5, 0.3333, 0.1595], ["Ga", 0.6667, 0.6667, 0.1595], ["Ga", 0.8333, 1.0, 0.1595], ["Ga", 0.6667, 0.1667, 0.1595], ["Ga", 0.8333, 0.5, 0.1595], ["Ga", 0.0, 0.8333, 0.1595], ["Ga", 1.0, 0.3333, 0.1595], ["N", 0.0, 0.5, 0.1726], ["N", 0.1667, 0.8333, 0.1726], ["N", 0.0, 0.0, 0.1726], ["N", 0.1667, 0.3333, 0.1726], ["N", 0.3333, 0.6667, 0.1726], ["N", 0.3333, 0.1667, 0.1726], ["N", 0.5, 0.5, 0.1726], ["N", 0.6667, 0.8333, 0.1726], ["N", 0.5, 0.0, 0.1726], ["N", 0.6667, 0.3333, 0.1726], ["N", 0.8333, 0.6667, 0.1726], ["N", 0.8333, 0.1667, 0.1726], ["Ga", 0.0, 0.5, 0.2127], ["Ga", 0.1667, 0.8333, 0.2127], ["Ga", 0.0, 0.0, 0.2127], ["Ga", 0.1667, 0.3333, 0.2127], ["Ga", 0.3333, 0.6667, 0.2127], ["Ga", 0.3333, 0.1667, 0.2127], ["Ga", 0.5, 0.5, 0.2127], ["Ga", 0.6667, 0.8333, 0.2127], ["Ga", 0.5, 0.0, 0.2127], ["Ga", 0.6667, 0.3333, 0.2127], ["Ga", 0.8333, 0.6667, 0.2127], ["Ga", 0.8333, 0.1667, 0.2127], ["N", 0.1667, 0.6667, 0.2258], ["N", 0.3333, 1.0, 0.2258], ["N", 0.1667, 0.1667, 0.2258], ["N", 0.3333, 0.5, 0.2258], ["N", 0.5, 0.8333, 0.2258], ["N", 0.5, 0.3333, 0.2258], ["N", 0.6667, 0.6667, 0.2258], ["N", 0.8333, 1.0, 0.2258], ["N", 0.6667, 0.1667, 0.2258], ["N", 0.8333, 0.5, 0.2258], ["N", 0.0, 0.8333, 0.2258], ["N", 1.0, 0.3333, 0.2258], ["H", 0.3333, 1.0, 0.2467], ["H", 0.1667, 0.1667, 0.2467], ["H", 0.3333, 0.5, 0.2467], ["H", 0.5, 0.8333, 0.2467], ["H", 0.6667, 0.6667, 0.2467], ["H", 0.6667, 0.1667, 0.2467], ["H", 0.8333, 0.5, 0.2467], ["H", 0.0, 0.8333, 0.2467], ["H", 1.0, 0.3333, 0.2467], ["O", 0.7354, 0.1758, 0.8275], ["Zn", 0.6765, 0.5002, 0.6292], ["Zn", 0.8827, 0.5237, 0.6788], ["Zn", 0.6393, 0.9849, 0.6309], ["Si", 0.5824, 0.1651, 0.8308], ["Zn", 0.3529, 0.8464, 0.7453], ["Zn", 0.4486, 0.8445, 0.8079], ["O", 0.3834, 0.786, 0.7076], ["Si", 0.7302, 0.0384, 0.8925], ["Zn", 0.8224, 0.9855, 0.9482], ["Zn", 0.3428, 0.3261, 0.6269], ["O", 0.6614, 0.3301, 0.963], ["O", 0.5972, 0.3831, 0.7568], ["O", 0.8083, 0.3967, 0.9156], ["O", 0.7968, 0.9546, 0.909], ["O", 0.7218, 0.5423, 0.6671], ["O", 0.2734, 0.6545, 0.808], ["O", 0.8881, 0.6495, 0.7482], ["O", 0.9265, 0.4825, 0.7939], ["Zn", 0.1394, 0.2134, 0.8456], ["O", 0.6521, 0.833, 0.9623], ["O", 0.1524, 0.8219, 0.6102], ["Zn", 0.9969, 0.8158, 0.9459], ["Zn", 0.7928, 0.2932, 0.6346], ["O", 0.6003, 0.9832, 0.6698], ["Zn", 0.2995, 0.0213, 0.7927], ["Zn", 0.9535, 0.033, 0.6886], ["Zn", 0.1834, 0.5212, 0.6285], ["O", 0.8473, 0.4416, 0.8607], ["Zn", 0.4697, 0.1973, 0.7393], ["Zn", 0.9015, 0.3019, 0.8527], ["O", 0.8244, 0.142, 0.7167], ["Zn", 0.452, 0.9883, 0.8857], ["O", 0.1987, 0.3535, 0.9624], ["O", 0.5018, 0.1456, 0.7028], ["O", 0.4766, 0.4872, 0.963], ["O", 0.7643, 0.6132, 0.8047], ["O", 0.067, 0.0982, 0.7514], ["O", 0.5139, 0.5046, 0.6131], ["Zn", 0.1599, 0.0116, 0.7336], ["O", 0.0804, 0.9757, 0.8686], ["Zn", 0.3228, 0.5254, 0.7856], ["O", 0.1529, 0.0821, 0.6969], ["Zn", 0.8343, 0.5084, 0.9476], ["O", 0.347, 0.4855, 0.9174], ["O", 0.3252, 0.0178, 0.7532], ["O", 0.151, 0.3992, 0.7128], ["O", 0.6518, 0.102, 0.9107], ["O", 0.4577, 0.0269, 0.8146], ["O", 0.8242, 0.1601, 0.6142], ["O", 0.3737, 0.6416, 0.8702], ["Zn", 0.7783, 0.7349, 0.7315], ["O", 0.2352, 0.5265, 0.6645], ["Zn", 0.4129, 0.3142, 0.8253], ["Si", 0.5148, 0.4633, 0.7446], ["O", 0.2664, 0.8083, 0.8702], ["O", 0.8011, 0.8473, 0.7641], ["Zn", 0.3355, 0.003, 0.6258], ["Zn", 0.1561, 0.6697, 0.94], ["O", 0.3369, 0.6311, 0.9625], ["O", 0.9324, 0.884, 0.661], ["O", 0.7729, 0.8642, 0.7051], ["O", 0.327, 0.3027, 0.862], ["O", 0.9801, 0.067, 0.8247], ["O", 0.0251, 0.6834, 0.6562], ["Zn", 0.4772, 0.4784, 0.8852], ["Zn", 0.1475, 0.8712, 0.8887], ["O", 0.6929, 0.354, 0.6123], ["O", 0.8417, 0.1602, 0.9618], ["Zn", 0.1586, 0.1709, 0.9458], ["O", 0.5113, 0.3441, 0.9059], ["O", 0.1073, 0.3701, 0.8537], ["O", 0.372, 0.327, 0.7339], ["Zn", 0.6834, 0.1539, 0.6949], ["Zn", 0.1124, 0.6654, 0.7942], ["O", 0.6072, 0.561, 0.7189], ["O", 0.0905, 0.8391, 0.8011], ["O", 0.8719, 0.1495, 0.8763], ["Zn", 0.5816, 0.7644, 0.8616], ["Zn", 0.4969, 0.6677, 0.6309], ["Zn", 0.7866, 0.4829, 0.8281], ["Zn", 0.7394, 0.2268, 0.9416], ["Zn", 0.0799, 0.1586, 0.7899], ["Zn", 0.9077, 0.7852, 0.7858], ["O", 0.1765, 0.8392, 0.9617], ["Zn", 0.6101, 0.7799, 0.7746], ["O", 0.5406, 0.1612, 0.8632], ["O", 0.0276, 0.7238, 0.9137], ["Si", 0.0338, 0.6819, 0.732], ["O", 0.4899, 0.9906, 0.9622], ["O", 0.1407, 0.5559, 0.8988], ["Zn", 0.1677, 0.3853, 0.8947], ["Zn", 0.9636, 0.3042, 0.6969], ["Zn", 0.0067, 0.1747, 0.6288], ["O", 0.0184, 0.5393, 0.6121], ["O", 0.563, 0.6785, 0.6673], ["Zn", 0.1809, 0.2981, 0.741], ["Zn", 0.956, 0.3331, 0.7844], ["O", 0.147, 0.3618, 0.7775], ["Zn", 0.3164, 0.1883, 0.8927], ["Zn", 0.8591, 0.8605, 0.6251], ["O", 0.4963, 0.0002, 0.6114], ["O", 0.1537, 0.7024, 0.7538], ["Zn", 0.7744, 0.4874, 0.7741], ["O", 0.5911, 0.3106, 0.8192], ["Zn", 0.9539, 0.5447, 0.8932], ["O", 0.0775, 0.8249, 0.7152], ["Zn", 0.2733, 0.5302, 0.8381], ["Zn", 0.0962, 0.8792, 0.6758], ["Zn", 0.9784, 0.0462, 0.8887], ["Zn", 0.3437, 0.1599, 0.6837], ["O", 0.336, 0.1656, 0.6108], ["O", 0.0052, 0.0239, 0.6092], ["O", 0.4081, 0.4887, 0.8179], ["O", 0.1772, 0.3439, 0.6127], ["Zn", 0.6581, 0.3112, 0.8892], ["O", 0.4943, 0.5694, 0.7646], ["Zn", 0.2174, 0.5964, 0.6995], ["Zn", 0.507, 0.3383, 0.9451], ["O", 0.6244, 0.8261, 0.817], ["Si", 0.3408, 0.4923, 0.9502], ["O", 0.8673, 0.1382, 0.7813], ["O", 0.6012, 0.9343, 0.8725], ["O", 0.0115, 0.5623, 0.7096], ["O", 0.4879, 0.8486, 0.7687], ["Si", 0.2875, 0.6966, 0.8885], ["O", 0.14, 0.2003, 0.9075], ["O", 0.6192, 0.617, 0.8624], ["O", 0.8718, 0.6775, 0.6118], ["O", 0.8253, 0.3269, 0.6725], ["Zn", 0.53, 0.4951, 0.6825], ["O", 0.8321, 0.6662, 0.9624], ["O", 0.3185, 0.0278, 0.9068], ["O", 0.0018, 0.9924, 0.9602], ["O", 0.3306, 0.1721, 0.9608], ["Si", 0.0201, 0.6831, 0.6236], ["O", 0.3492, 0.668, 0.6111], ["O", 0.3608, 0.7826, 0.9168], ["Zn", 0.3418, 0.0068, 0.9453], ["Zn", 0.2092, 0.3469, 0.678], ["O", 0.2916, 0.9793, 0.6636], ["O", 0.3747, 0.3343, 0.6666], ["Zn", 0.0813, 0.9571, 0.83], ["Zn", 0.4943, 0.83, 0.9462], ["O", 0.0145, 0.2037, 0.6671], ["Zn", 0.7835, 0.0288, 0.8149], ["Zn", 0.8621, 0.0484, 0.7467], ["Zn", 0.6081, 0.6186, 0.8223], ["O", 0.0092, 0.522, 0.9615], ["Zn", 0.7623, 0.7349, 0.6747], ["Zn", 0.4132, 0.9429, 0.6849], ["O", 0.2453, 0.1461, 0.8096], ["Zn", 0.5778, 0.8234, 0.6935], ["O", 0.6764, 0.8375, 0.6134]]}, "structure_after_r2scan": {"lattice_angstrom": [[9.567, 5.524, 0.0], [-9.567, 5.524, 0.0], [0.0, 0.0, 48.848]], "sites_fractional": [["Ga", 0.0027, 0.504, 0.5735], ["Ga", 0.1681, 0.8348, 0.5724], ["Ga", 0.0054, 0.0077, 0.5729], ["Ga", 0.1707, 0.3364, 0.5746], ["Ga", 0.3385, 0.6704, 0.5743], ["Ga", 0.3352, 0.1683, 0.5741], ["Ga", 0.5026, 0.5012, 0.5747], ["Ga", 0.6691, 0.837, 0.5749], ["Ga", 0.5007, 0.0012, 0.5747], ["Ga", 0.669, 0.334, 0.5752], ["Ga", 0.8391, 0.6697, 0.5725], ["Ga", 0.8314, 0.1658, 0.5757], ["N", 0.1702, 0.6681, 0.5607], ["N", 0.3344, 0.0009, 0.561], ["N", 0.1716, 0.1728, 0.5604], ["N", 0.3371, 0.5018, 0.5612], ["N", 0.5041, 0.8363, 0.5611], ["N", 0.5042, 0.336, 0.5615], ["N", 0.6705, 0.6694, 0.5621], ["N", 0.8336, 0.0027, 0.5611], ["N", 0.6682, 0.1685, 0.5616], ["N", 0.8358, 0.5017, 0.5608], ["N", 0.0024, 0.8377, 0.5603], ["N", 0.0003, 0.3346, 0.5627], ["Ga", 0.1676, 0.6667, 0.521], ["Ga", 0.334, 0.0005, 0.5211], ["Ga", 0.1677, 0.1679, 0.521], ["Ga", 0.3338, 0.5, 0.5214], ["Ga", 0.5007, 0.8339, 0.5214], ["Ga", 0.5008, 0.3338, 0.5216], ["Ga", 0.6668, 0.6672, 0.5215], ["Ga", 0.8328, 0.0005, 0.5214], ["Ga", 0.667, 0.167, 0.5217], ["Ga", 0.8333, 0.4996, 0.521], ["Ga", 0.0004, 0.8342, 0.5207], ["Ga", 0.9999, 0.3329, 0.5218], ["N", 0.0, 0.5, 0.5081], ["N", 0.1667, 0.8333, 0.5081], ["N", 0.0, 0.0, 0.5081], ["N", 0.1667, 0.3333, 0.5081], ["N", 0.3333, 0.6667, 0.5081], ["N", 0.3333, 0.1667, 0.5081], ["N", 0.5, 0.5, 0.5081], ["N", 0.6667, 0.8333, 0.5081], ["N", 0.5, 0.0, 0.5081], ["N", 0.6667, 0.3333, 0.5081], ["N", 0.8333, 0.6667, 0.5081], ["N", 0.8333, 0.1667, 0.5081], ["Ga", 0.0, 0.5, 0.468], ["Ga", 0.1667, 0.8333, 0.468], ["Ga", 0.0, 0.0, 0.468], ["Ga", 0.1667, 0.3333, 0.468], ["Ga", 0.3333, 0.6667, 0.468], ["Ga", 0.3333, 0.1667, 0.468], ["Ga", 0.5, 0.5, 0.468], ["Ga", 0.6667, 0.8333, 0.468], ["Ga", 0.5, 0.0, 0.468], ["Ga", 0.6667, 0.3333, 0.468], ["Ga", 0.8333, 0.6667, 0.468], ["Ga", 0.8333, 0.1667, 0.468], ["N", 0.1667, 0.6667, 0.4549], ["N", 0.3333, 1.0, 0.4549], ["N", 0.1667, 0.1667, 0.4549], ["N", 0.3333, 0.5, 0.4549], ["N", 0.5, 0.8333, 0.4549], ["N", 0.5, 0.3333, 0.4549], ["N", 0.6667, 0.6667, 0.4549], ["N", 0.8333, 1.0, 0.4549], ["N", 0.6667, 0.1667, 0.4549], ["N", 0.8333, 0.5, 0.4549], ["N", 0.0, 0.8333, 0.4549], ["N", 1.0, 0.3333, 0.4549], ["Ga", 0.1667, 0.6667, 0.4149], ["Ga", 0.3333, 1.0, 0.4149], ["Ga", 0.1667, 0.1667, 0.4149], ["Ga", 0.3333, 0.5, 0.4149], ["Ga", 0.5, 0.8333, 0.4149], ["Ga", 0.5, 0.3333, 0.4149], ["Ga", 0.6667, 0.6667, 0.4149], ["Ga", 0.8333, 1.0, 0.4149], ["Ga", 0.6667, 0.1667, 0.4149], ["Ga", 0.8333, 0.5, 0.4149], ["Ga", 0.0, 0.8333, 0.4149], ["Ga", 1.0, 0.3333, 0.4149], ["N", 0.0, 0.5, 0.4018], ["N", 0.1667, 0.8333, 0.4018], ["N", 0.0, 0.0, 0.4018], ["N", 0.1667, 0.3333, 0.4018], ["N", 0.3333, 0.6667, 0.4018], ["N", 0.3333, 0.1667, 0.4018], ["N", 0.5, 0.5, 0.4018], ["N", 0.6667, 0.8333, 0.4018], ["N", 0.5, 0.0, 0.4018], ["N", 0.6667, 0.3333, 0.4018], ["N", 0.8333, 0.6667, 0.4018], ["N", 0.8333, 0.1667, 0.4018], ["Ga", 0.0, 0.5, 0.3617], ["Ga", 0.1667, 0.8333, 0.3617], ["Ga", 0.0, 0.0, 0.3617], ["Ga", 0.1667, 0.3333, 0.3617], ["Ga", 0.3333, 0.6667, 0.3617], ["Ga", 0.3333, 0.1667, 0.3617], ["Ga", 0.5, 0.5, 0.3617], ["Ga", 0.6667, 0.8333, 0.3617], ["Ga", 0.5, 0.0, 0.3617], ["Ga", 0.6667, 0.3333, 0.3617], ["Ga", 0.8333, 0.6667, 0.3617], ["Ga", 0.8333, 0.1667, 0.3617], ["N", 0.1667, 0.6667, 0.3486], ["N", 0.3333, 1.0, 0.3486], ["N", 0.1667, 0.1667, 0.3486], ["N", 0.3333, 0.5, 0.3486], ["N", 0.5, 0.8333, 0.3486], ["N", 0.5, 0.3333, 0.3486], ["N", 0.6667, 0.6667, 0.3486], ["N", 0.8333, 1.0, 0.3486], ["N", 0.6667, 0.1667, 0.3486], ["N", 0.8333, 0.5, 0.3486], ["N", 0.0, 0.8333, 0.3486], ["N", 1.0, 0.3333, 0.3486], ["H", 0.3333, 1.0, 0.3277], ["H", 0.1667, 0.1667, 0.3277], ["H", 0.3333, 0.5, 0.3277], ["H", 0.5, 0.8333, 0.3277], ["H", 0.6667, 0.6667, 0.3277], ["H", 0.6667, 0.1667, 0.3277], ["H", 0.8333, 0.5, 0.3277], ["H", 0.0, 0.8333, 0.3277], ["H", 1.0, 0.3333, 0.3277], ["Ga", 0.0003, 0.5012, 0.9987], ["Ga", 0.1674, 0.8325, 0.0001], ["Ga", 0.9972, 0.9953, 0.9997], ["Ga", 0.1652, 0.3345, 0.0011], ["Ga", 0.3318, 0.662, 0.0013], ["Ga", 0.3312, 0.1671, 0.9997], ["Ga", 0.4991, 0.4998, 0.0013], ["Ga", 0.661, 0.8304, 0.9995], ["Ga", 0.4977, 0.999, 0.0], ["Ga", 0.6641, 0.3298, 0.001], ["Ga", 0.8299, 0.6636, 1.0], ["Ga", 0.8327, 0.1653, 0.9992], ["N", 0.1674, 0.6662, 0.0131], ["N", 0.3315, 0.0017, 0.0132], ["N", 0.1629, 0.1649, 0.0125], ["N", 0.3324, 0.4977, 0.0145], ["N", 0.4958, 0.831, 0.0134], ["N", 0.4976, 0.3323, 0.0133], ["N", 0.6646, 0.666, 0.0132], ["N", 0.8317, 0.9969, 0.0126], ["N", 0.6661, 0.1641, 0.0132], ["N", 0.8319, 0.4976, 0.0132], ["N", 0.9991, 0.831, 0.0129], ["N", 0.9988, 0.3337, 0.0127], ["Ga", 0.1666, 0.6665, 0.053], ["Ga", 0.3333, 0.0003, 0.053], ["Ga", 0.1662, 0.1662, 0.0529], ["Ga", 0.3334, 0.4999, 0.0539], ["Ga", 0.4997, 0.8333, 0.0531], ["Ga", 0.4997, 0.333, 0.0532], ["Ga", 0.6668, 0.6671, 0.053], ["Ga", 0.8332, 0.9997, 0.0526], ["Ga", 0.6668, 0.1662, 0.053], ["Ga", 0.8337, 0.5, 0.0529], ["Ga", 1.0, 0.8332, 0.0529], ["Ga", 0.9995, 0.3337, 0.0527], ["N", 0.0, 0.5, 0.0663], ["N", 0.1667, 0.8333, 0.0663], ["N", 0.0, 0.0, 0.0663], ["N", 0.1667, 0.3333, 0.0663], ["N", 0.3333, 0.6667, 0.0663], ["N", 0.3333, 0.1667, 0.0663], ["N", 0.5, 0.5, 0.0663], ["N", 0.6667, 0.8333, 0.0663], ["N", 0.5, 0.0, 0.0663], ["N", 0.6667, 0.3333, 0.0663], ["N", 0.8333, 0.6667, 0.0663], ["N", 0.8333, 0.1667, 0.0663], ["Ga", 0.0, 0.5, 0.1063], ["Ga", 0.1667, 0.8333, 0.1063], ["Ga", 0.0, 0.0, 0.1063], ["Ga", 0.1667, 0.3333, 0.1063], ["Ga", 0.3333, 0.6667, 0.1063], ["Ga", 0.3333, 0.1667, 0.1063], ["Ga", 0.5, 0.5, 0.1063], ["Ga", 0.6667, 0.8333, 0.1063], ["Ga", 0.5, 0.0, 0.1063], ["Ga", 0.6667, 0.3333, 0.1063], ["Ga", 0.8333, 0.6667, 0.1063], ["Ga", 0.8333, 0.1667, 0.1063], ["N", 0.1667, 0.6667, 0.1194], ["N", 0.3333, 1.0, 0.1194], ["N", 0.1667, 0.1667, 0.1194], ["N", 0.3333, 0.5, 0.1194], ["N", 0.5, 0.8333, 0.1194], ["N", 0.5, 0.3333, 0.1194], ["N", 0.6667, 0.6667, 0.1194], ["N", 0.8333, 1.0, 0.1194], ["N", 0.6667, 0.1667, 0.1194], ["N", 0.8333, 0.5, 0.1194], ["N", 0.0, 0.8333, 0.1194], ["N", 1.0, 0.3333, 0.1194], ["Ga", 0.1667, 0.6667, 0.1595], ["Ga", 0.3333, 1.0, 0.1595], ["Ga", 0.1667, 0.1667, 0.1595], ["Ga", 0.3333, 0.5, 0.1595], ["Ga", 0.5, 0.8333, 0.1595], ["Ga", 0.5, 0.3333, 0.1595], ["Ga", 0.6667, 0.6667, 0.1595], ["Ga", 0.8333, 1.0, 0.1595], ["Ga", 0.6667, 0.1667, 0.1595], ["Ga", 0.8333, 0.5, 0.1595], ["Ga", 0.0, 0.8333, 0.1595], ["Ga", 1.0, 0.3333, 0.1595], ["N", 0.0, 0.5, 0.1726], ["N", 0.1667, 0.8333, 0.1726], ["N", 0.0, 0.0, 0.1726], ["N", 0.1667, 0.3333, 0.1726], ["N", 0.3333, 0.6667, 0.1726], ["N", 0.3333, 0.1667, 0.1726], ["N", 0.5, 0.5, 0.1726], ["N", 0.6667, 0.8333, 0.1726], ["N", 0.5, 0.0, 0.1726], ["N", 0.6667, 0.3333, 0.1726], ["N", 0.8333, 0.6667, 0.1726], ["N", 0.8333, 0.1667, 0.1726], ["Ga", 0.0, 0.5, 0.2127], ["Ga", 0.1667, 0.8333, 0.2127], ["Ga", 0.0, 0.0, 0.2127], ["Ga", 0.1667, 0.3333, 0.2127], ["Ga", 0.3333, 0.6667, 0.2127], ["Ga", 0.3333, 0.1667, 0.2127], ["Ga", 0.5, 0.5, 0.2127], ["Ga", 0.6667, 0.8333, 0.2127], ["Ga", 0.5, 0.0, 0.2127], ["Ga", 0.6667, 0.3333, 0.2127], ["Ga", 0.8333, 0.6667, 0.2127], ["Ga", 0.8333, 0.1667, 0.2127], ["N", 0.1667, 0.6667, 0.2258], ["N", 0.3333, 1.0, 0.2258], ["N", 0.1667, 0.1667, 0.2258], ["N", 0.3333, 0.5, 0.2258], ["N", 0.5, 0.8333, 0.2258], ["N", 0.5, 0.3333, 0.2258], ["N", 0.6667, 0.6667, 0.2258], ["N", 0.8333, 1.0, 0.2258], ["N", 0.6667, 0.1667, 0.2258], ["N", 0.8333, 0.5, 0.2258], ["N", 0.0, 0.8333, 0.2258], ["N", 1.0, 0.3333, 0.2258], ["H", 0.3333, 1.0, 0.2467], ["H", 0.1667, 0.1667, 0.2467], ["H", 0.3333, 0.5, 0.2467], ["H", 0.5, 0.8333, 0.2467], ["H", 0.6667, 0.6667, 0.2467], ["H", 0.6667, 0.1667, 0.2467], ["H", 0.8333, 0.5, 0.2467], ["H", 0.0, 0.8333, 0.2467], ["H", 1.0, 0.3333, 0.2467], ["O", 0.722, 0.1695, 0.8279], ["Zn", 0.6724, 0.498, 0.6295], ["Zn", 0.8731, 0.5206, 0.6789], ["Zn", 0.6343, 0.982, 0.6318], ["Si", 0.5685, 0.1575, 0.8317], ["Zn", 0.3376, 0.8397, 0.746], ["Zn", 0.433, 0.8373, 0.8082], ["O", 0.3703, 0.7789, 0.7082], ["Si", 0.7189, 0.0268, 0.8933], ["Zn", 0.8184, 0.9839, 0.9479], ["Zn", 0.338, 0.3228, 0.6276], ["O", 0.6551, 0.3273, 0.9632], ["O", 0.5774, 0.3733, 0.7582], ["O", 0.7964, 0.3873, 0.9157], ["O", 0.7882, 0.9426, 0.909], ["O", 0.7128, 0.5402, 0.6675], ["O", 0.2574, 0.6468, 0.8081], ["O", 0.8728, 0.64, 0.7484], ["O", 0.9075, 0.4715, 0.7947], ["Zn", 0.1262, 0.211, 0.8454], ["O", 0.6468, 0.8337, 0.9623], ["O", 0.149, 0.8196, 0.6106], ["Zn", 0.9911, 0.8126, 0.946], ["Zn", 0.79, 0.2907, 0.6351], ["O", 0.5882, 0.9758, 0.6703], ["Zn", 0.282, 0.0117, 0.7939], ["Zn", 0.9377, 0.0303, 0.6902], ["Zn", 0.1783, 0.5186, 0.6289], ["O", 0.8317, 0.4365, 0.8616], ["Zn", 0.4533, 0.1878, 0.7404], ["Zn", 0.8855, 0.2939, 0.8536], ["O", 0.8178, 0.1314, 0.7155], ["Zn", 0.4434, 0.9828, 0.8869], ["O", 0.1951, 0.3524, 0.9629], ["O", 0.4898, 0.1371, 0.7041], ["O", 0.4719, 0.4863, 0.963], ["O", 0.748, 0.6039, 0.8049], ["O", 0.0496, 0.087, 0.7522], ["O", 0.5097, 0.5015, 0.6133], ["Zn", 0.1439, 0.0022, 0.7343], ["O", 0.0629, 0.9619, 0.8691], ["Zn", 0.302, 0.5131, 0.7859], ["O", 0.1387, 0.0741, 0.6977], ["Zn", 0.8285, 0.5036, 0.9474], ["O", 0.338, 0.4809, 0.9175], ["O", 0.3085, 0.0092, 0.7542], ["O", 0.1394, 0.3932, 0.7135], ["O", 0.6357, 0.0782, 0.9132], ["O", 0.4417, 0.0188, 0.816], ["O", 0.8204, 0.1575, 0.6145], ["O", 0.3626, 0.6345, 0.8703], ["Zn", 0.7614, 0.7239, 0.732], ["O", 0.217, 0.5178, 0.6654], ["Zn", 0.3971, 0.3061, 0.8256], ["Si", 0.4957, 0.4526, 0.7452], ["O", 0.2565, 0.8023, 0.8707], ["O", 0.7832, 0.8357, 0.7646], ["Zn", 0.3307, 0.0003, 0.6266], ["Zn", 0.1521, 0.6683, 0.9402], ["O", 0.3328, 0.6299, 0.9627], ["O", 0.9198, 0.8828, 0.6618], ["O", 0.7563, 0.8541, 0.706], ["O", 0.3124, 0.2957, 0.8624], ["O", 0.963, 0.0608, 0.8257], ["O", 0.017, 0.6816, 0.6565], ["Zn", 0.4629, 0.4742, 0.8851], ["Zn", 0.1374, 0.8648, 0.8891], ["O", 0.6911, 0.3529, 0.6126], ["O", 0.8364, 0.1582, 0.9618], ["Zn", 0.1542, 0.1697, 0.9458], ["O", 0.5016, 0.3419, 0.9057], ["O", 0.0918, 0.3646, 0.8542], ["O", 0.3537, 0.3159, 0.7344], ["Zn", 0.6718, 0.146, 0.6953], ["Zn", 0.0947, 0.6554, 0.7946], ["O", 0.5908, 0.5492, 0.7196], ["O", 0.0731, 0.8302, 0.802], ["O", 0.8599, 0.1465, 0.8784], ["Zn", 0.5694, 0.7572, 0.8609], ["Zn", 0.4931, 0.6652, 0.631], ["Zn", 0.7737, 0.4755, 0.8282], ["Zn", 0.7277, 0.219, 0.9414], ["Zn", 0.0609, 0.1467, 0.7905], ["Zn", 0.8917, 0.7762, 0.7862], ["O", 0.1709, 0.8371, 0.9621], ["Zn", 0.5915, 0.7701, 0.7745], ["O", 0.5329, 0.1552, 0.8645], ["O", 0.0197, 0.7165, 0.9145], ["Si", 0.0189, 0.6737, 0.7324], ["O", 0.4829, 0.9909, 0.9628], ["O", 0.1318, 0.5505, 0.8994], ["Zn", 0.1558, 0.3784, 0.895], ["Zn", 0.9535, 0.3021, 0.6969], ["Zn", 0.0032, 0.1714, 0.6294], ["O", 0.0143, 0.5378, 0.6123], ["O", 0.5494, 0.6705, 0.6678], ["Zn", 0.1621, 0.2869, 0.7417], ["Zn", 0.9338, 0.3194, 0.7857], ["O", 0.1255, 0.3491, 0.7783], ["Zn", 0.3071, 0.1837, 0.893], ["Zn", 0.8554, 0.8584, 0.6254], ["O", 0.4922, 0.9981, 0.6119], ["O", 0.1382, 0.6947, 0.7544], ["Zn", 0.7574, 0.479, 0.7743], ["O", 0.5753, 0.3025, 0.8206], ["Zn", 0.9449, 0.5376, 0.8939], ["O", 0.063, 0.8168, 0.7156], ["Zn", 0.2574, 0.5246, 0.8384], ["Zn", 0.0843, 0.8781, 0.6764], ["Zn", 0.9685, 0.0405, 0.8888], ["Zn", 0.3313, 0.1538, 0.6849], ["O", 0.3337, 0.164, 0.6113], ["O", 0.003, 0.021, 0.6096], ["O", 0.3899, 0.4793, 0.8181], ["O", 0.1735, 0.3411, 0.613], ["Zn", 0.6505, 0.3199, 0.8878], ["O", 0.4733, 0.5595, 0.7646], ["Zn", 0.2049, 0.5903, 0.7004], ["Zn", 0.5027, 0.3382, 0.9447], ["O", 0.6067, 0.8162, 0.8172], ["Si", 0.3358, 0.4914, 0.9503], ["O", 0.8465, 0.1252, 0.7813], ["O", 0.5929, 0.9273, 0.8725], ["O", 0.998, 0.5542, 0.7101], ["O", 0.476, 0.8473, 0.7691], ["Si", 0.278, 0.6905, 0.8888], ["O", 0.1292, 0.1944, 0.9078], ["O", 0.6066, 0.6091, 0.8621], ["O", 0.8685, 0.6761, 0.6118], ["O", 0.8126, 0.3217, 0.6731], ["Zn", 0.5206, 0.4886, 0.683], ["O", 0.8274, 0.6623, 0.9626], ["O", 0.3074, 0.0227, 0.9073], ["O", 0.9971, 0.9902, 0.9604], ["O", 0.3262, 0.172, 0.9612], ["Si", 0.0155, 0.6813, 0.6239], ["O", 0.3442, 0.6642, 0.6113], ["O", 0.3537, 0.7777, 0.9169], ["Zn", 0.3345, 0.006, 0.9456], ["Zn", 0.1988, 0.341, 0.6788], ["O", 0.281, 0.9756, 0.6642], ["O", 0.3638, 0.3283, 0.6674], ["Zn", 0.0625, 0.9492, 0.8306], ["Zn", 0.4935, 0.8374, 0.9453], ["O", 0.005, 0.1995, 0.6674], ["Zn", 0.7649, 0.0186, 0.8152], ["Zn", 0.8452, 0.0363, 0.747], ["Zn", 0.5905, 0.6076, 0.8219], ["O", 0.0047, 0.5198, 0.9616], ["Zn", 0.75, 0.7318, 0.6749], ["Zn", 0.4005, 0.9368, 0.6856], ["O", 0.2278, 0.1376, 0.8104], ["Zn", 0.5634, 0.8154, 0.6941], ["O", 0.6721, 0.835, 0.6137]]}, "definitions": "The barrier for holes is the channel's valence edge less the insulator's, and that for electrons is the insulator's conduction edge less the channel's. By our own rule, the glass's valence edge passes over one filled level for every 20 anions, which in oxides usually puts it 0.2 to 0.7 eV under the highest, and with nitrogen can put it further. Its conduction edge passes over up to as many empty levels that are spread over fewer than ten atoms.", "run_times": ["r²SCAN and HSE06 on the channel's crystal (4 atoms): 11 s on 16 vCPUs (Intel Xeon).", "melt, quench and vibrations of the glass with PET-MAD, 6 runs (137 atoms): 2,350 to 3,089 s each on 4 vCPUs (AMD EPYC).", "r²SCAN relaxation of the glass in the DFT code, 6 runs (137 atoms): 147 to 1,502 s each on 16 vCPUs (AMD EPYC, Intel Xeon).", "levels of the glass in the DFT code, once with HSE06 and twice with dielectric-dependent PBE0, 6 runs (137 atoms): 474 to 1,198 s each on 16 vCPUs (AMD EPYC, Intel Xeon).", "melt and quench of the insulator on the channel with PET-MAD, 10 runs (322 atoms): 1,281 to 2,316 s each on 16 vCPUs (AMD EPYC).", "r²SCAN relaxation of the stack in the DFT code, 10 runs (412 atoms): 392 to 889 s each on 16 vCPUs (AMD EPYC, Intel Xeon)."]}